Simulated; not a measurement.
{"formula": "V2O2IBr", "space_group": "Pmm2", "property": "relaxed structure and formation energy", "method": {"name": "r²SCAN+U+rVV10 (U = 1 eV on V)", "program": "dft", "known_error": "On oxides and halides with a U in our tests, it missed measured formation enthalpies by 0.03 eV per atom and volumes by 2% on average. Its competing phases and elements may have used any of our builds. Put on one zero, their energies agreed within 0.13 meV per atom in nine of ten, but about one magnetic run in fifty ended in another state."}, "notes": ["The values with spin–orbit coupling rest on a further run, with no atom moved and the spins started along c. All the others leave it out.", "The hull is built from a list of measured and predicted phases of these elements, in the same method. Most of those were relaxed by a learned potential and then loosely by DFT, which in a few left the potential's cell as it was.", "The energies of the metals with a U, and of O₂, F₂ and Cl₂, each have a shift that is fitted to measured formation enthalpies.", "A label such as V1 counts that element's sites, in the structure's order.", "Our list of phases has no other structure of this formula, so none was compared.", "Its gap is called direct or indirect in the zone of the magnetic cell, which is 4 times as large as the crystal's primitive cell and folds its bands.", "In our tests on oxides, the gap in r²SCAN with a U missed measured ones by 0.5 eV on average, and was about as often too wide as too narrow.", "r²SCAN+U+rVV10 can choose the wrong magnetic order, or give one to a crystal that really has none."], "caution": "Some of these results are doubtful; see the notes after them.", "structure": {"cell": {"a": 3.512, "b": 3.785, "c": 8.728}, "sites": [["V", "1a", 0, 0, 0], ["V", "1d", 0.5, 0.5, 0.1994], ["O", "1b", 0, 0.5, 0.0616], ["O", "1c", 0.5, 0, 0.1371], ["I", "1b", 0, 0.5, 0.4365], ["Br", "1c", 0.5, 0, 0.7895]], "relaxed_in": "r²SCAN+U+rVV10 (U = 1 eV on V)", "before_relaxation": {"source": "a calculated one from the Open Quantum Materials Database", "space_group": "Pmm2", "cell": {"a": 3.513, "b": 3.881, "c": 8.557}, "sites": [["V", "1a", 0, 0, 0], ["V", "1d", 0.5, 0.5, 0.2045], ["O", "1b", 0, 0.5, 0.0615], ["O", "1c", 0.5, 0, 0.1438], ["I", "1b", 0, 0.5, 0.4484], ["Br", "1c", 0.5, 0, 0.7829]]}}, "values": {"formation_energy_eV_per_atom": -1.727, "energy_above_hull_meV_per_atom": 43, "band_gap_eV": 0.6, "gap_is_direct": false, "least_direct_gap_eV": 0.77, "density_g_per_cm3": 4.88, "volume_Å3_per_atom": 19.34, "magnetic_order": "antiferromagnetic", "kind_of_order_is_decided_in_this_method": true, "net_moment_μB_per_formula_unit": 0.0, "formation_energy_with_spin_orbit_eV_per_atom": -1.723, "band_gap_with_spin_orbit_eV": 0.58, "dimensions_of_bonding": 2, "is_polar": true, "nearest_neighbours_Å": {"V–O": 1.97, "V–Br": 2.54, "V–I": 2.71}, "neighbours": {"V1": "4 O (2 at 1.97 and 2 at 2.12 Å) and 2 Br at 2.54 Å", "V2": "4 O (2 at 1.97 and 2 at 2.13 Å) and 2 I at 2.71 Å", "O1": "4 V (2 at 1.97 and 2 at 2.13 Å)", "O2": "4 V (2 at 1.97 and 2 at 2.12 Å)", "I": "2 V at 2.71 Å (81° apart)", "Br": "2 V at 2.54 Å (87° apart)"}, "shortest_distances_of_other_pairs_Å": {"V–V": 3.11}, "lowest_mixture_of_other_formulas": [{"formula": "V2O3", "space_group": "C2/c", "share_of_atoms": 0.556, "formation_energy_eV_per_atom": -2.526, "structure_is_from": "the Materials Project"}, {"formula": "VBr2", "space_group": "P-3m1", "share_of_atoms": 0.25, "formation_energy_eV_per_atom": -1.209, "structure_is_from": "the Materials Project"}, {"formula": "I2", "share_of_atoms": 0.111}, {"formula": "VI2", "space_group": "P-3m1", "share_of_atoms": 0.083, "formation_energy_eV_per_atom": -0.774, "structure_is_from": "the Materials Project"}], "energy_above_that_mixture_meV_per_atom": 43}, "notes_on_the_results": {"notes": ["DFT reaches this structure both by itself and after a learned potential has taken the relaxation's first steps. No distortion of lower symmetry was looked for, except any that an order of spins or orbitals brings, so the crystal may be unstable against one.", "Through its 4 O and 2 Br, V1 shares edges with 6 V, and corners with 2 V (V–O–V 148°). Through its 4 O and 2 I, V2 shares edges with 6 V, and corners with 2 V (V–O–V 148°).", "The strongest bonds, judged by their lengths, form layers, and the shortest contact between those is I–Br at 4.02 Å.", "The formation energy is relative to V's fitted energy, O₂'s fitted energy, solid I₂ and solid Br₂.", "In its magnetic order, a distortion shifts atoms by up to 0.02 Å, which is averaged out in the structure that is given.", "Occupations of the d shells' natural orbitals, out of 1 for each spin, with U = 1 eV on V: V1, majority 0.99 × 2, 0.25 × 2, 0.16 and minority 0.21 × 2, 0.11, 0.08, 0.07; V2, majority 0.99 × 2, 0.29, 0.24, 0.17 and minority 0.22, 0.21, 0.11, 0.08, 0.07.", "The electrons with a U may settle in several states, and this is the lowest that a search found in this cell."]}, "run_times": {"relaxation_and_ground_state": ["The learned potential PET-OMat, first guess at the structure, which DFT may not use (6 atoms): 10 s on 4 vCPUs (AMD EPYC).", "r²SCAN+U+rVV10 single point, 18 runs: from 11 s (6 atoms, 100 k-points, light settings) to 42 s (6 atoms, 384 k-points, spin-polarised) on 4 vCPUs (Intel Xeon), summing to 5.5 min.", "r²SCAN+U+rVV10 single point, 7 runs (spin-polarised, light settings): from 10 s (12 atoms, 75 k-points) to 31 s (24 atoms, 36 k-points) on 16 vCPUs (Intel Xeon), summing to 1.9 min.", "r²SCAN+U+rVV10 search for the lowest filling of the orbitals, 3 runs (spin-polarised, light settings): from 46 s (6 atoms, 18 k-points) to 60 s (24 atoms, 8 k-points) on 4 vCPUs (Intel Xeon), summing to 2.6 min.", "r²SCAN+U+rVV10 relaxation, 8 runs (spin-polarised): from 13 s (6 atoms, 384 k-points, 2 steps) to 73 s (24 atoms, 48 k-points, 6 steps) on 16 vCPUs (Intel Xeon), summing to 4.2 min.", "r²SCAN+U+rVV10 relaxation (6 atoms, 80 k-points, spin-polarised, 5 steps): 30 s on 4 vCPUs (Intel Xeon).", "r²SCAN+U+rVV10 single point with band energies, 3 runs (24 atoms, spin-polarised): from 27 s (36 k-points, bands at 13 k-points) to 2.0 min (96 k-points, bands at 87 k-points) on 16 vCPUs (Intel Xeon), summing to 3.4 min.", "r²SCAN+U+rVV10+SOC single point with band energies (24 atoms, 36 k-points, bands at 13 k-points): 1.7 min on 16 vCPUs (Intel Xeon).", "Together these used 3.6 vCPU-hours."]}}